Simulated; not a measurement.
{"formula": "KScSn2Br8", "space_group": "P2/m", "property": "effective masses", "method": {"name": "r²SCAN+rVV10 without spin–orbit coupling or phonons, as the bare bands' conductivity masses, averaged over each edge's carriers at 300 K", "program": "The DFT code and BoltzTraP2 26.3.1", "known_error": "In our tests against HSE06 with spin–orbit coupling, r²SCAN's mean masses were 8% off for the electrons of 12 semiconductors and 13% off for the holes of nine, which were mostly too light."}, "notes": ["A carrier's mass is the harmonic mean over directions.", "The distance to the next band is the least at one k-point, among the states within 0.1 eV of the edge.", "Spin–orbit coupling on its heavy atoms can change the masses markedly.", "Coordinates of k are in the reciprocal axes of the conventional cell.", "The remaining notes are on the crystal's structure and ground state.", "The gap of a halide in r²SCAN+rVV10 is typically 25 to 35% too narrow, by our tests."], "values": {"electron_mass_mₑ": 1.0, "electron_masses_by_direction_mₑ": {"at 5° from [101]": 0.61, "at 2° from [10−1]": 1.0, "along b": 3.0}, "electron_density_of_states_mass_mₑ": 1.5, "effective_density_of_conduction_states_at_300_K_per_cm3": 4.8e+19, "conduction_bottom_at": "zone-boundary point k = (0.5, 0.5, −0.5)", "distance_to_the_next_conduction_band_eV": 0.19, "hole_mass_mₑ": 1.3, "hole_masses_by_direction_mₑ": {"at 12° from the normal to the ab plane": 0.61, "at 12° from a": 2.0, "along b": 5.0}, "hole_density_of_states_mass_mₑ": 1.9, "effective_density_of_valence_states_at_300_K_per_cm3": 6.8e+19, "valence_top_at": "zone-boundary point k = (0.5, 0, 0)", "distance_to_the_next_valence_band_eV": 0.09}, "structure": {"cell": {"a": 6.582, "b": 8.723, "c": 6.998, "beta": 91.5}, "sites": [["K", "1a", 0, 0, 0], ["Sc", "1b", 0, 0.5, 0], ["Sn", "2l", 0.5, 0.2546, 0.5], ["Br", "2m", 0.2635, 0, 0.628], ["Br", "2n", 0.2145, 0.5, 0.6818], ["Br", "4o", 0.2467, 0.2859, 0.144]], "relaxed_in": "r²SCAN+rVV10", "starting_structure": "a calculated one from the Alexandria database"}, "ground_state": {"method": "r²SCAN+rVV10", "program": "dft", "energy_above_hull_meV_per_atom": 71, "magnetic_order": "none"}, "run_times": {"this_property": ["r²SCAN+rVV10 single point with band energies, 5 runs (12 atoms, 24 k-points): from 8 s (bands at 48 k-points) to 31 s (bands at 320 k-points) on 16 vCPUs (Intel Xeon), summing to 99 s.", "r²SCAN+rVV10 single point with band energies (12 atoms, 24 k-points, bands at 9 k-points): 16 s on 4 vCPUs (Intel Xeon).", "BoltzTraP2, band interpolation and Boltzmann transport (12 atoms, 5 bands, 555 irreducible k-points): 25 s on 4 vCPUs (Intel Xeon).", "Together these used 29 vCPU-minutes."]}}